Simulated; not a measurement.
{"formula": "Bi2OS2", "space_group": "Cmc2_1", "property": "phonon spectrum", "method": {"name": "harmonic phonons by finite displacements in r²SCAN", "program": "The DFT code for the forces and phonopy 4.13 for the interpolation, with our own scripts for the force constants and sums", "known_error": "In our tests of r²SCAN on insulators without moments, the highest optical frequency at Γ, without any longitudinal shift, was typically 1.3% from the measured one (91 crystals) and the entropy at 298 K 1.2% (62), with nine in ten within about 6 and 4%, but one soft polar mode was 30% too low."}, "notes": ["The force constants are from frozen waves at 6 distinct wavevectors, on a superlattice that is at least 7 Å across.", "The LO–TO splitting is from Born charges and ε∞ found by perturbation theory with r²SCAN.", "The optical frequencies at Γ are without the shift of the longitudinal modes.", "The sums over the modes are given whether or not the crystal survives to each temperature, and leave out anharmonicity and thermal expansion.", "An instability between the calculated wavevectors could be missed, as could a weak one to a uniform strain.", "The Debye temperature is that of a Debye spectrum with the same mean frequency, and can lie far from the usual one, which rests on the sound waves.", "The dispersion's lines are in the reciprocal axes of the conventional cell, and run from Γ up to the wave that doubles the primitive cell. A point with * is interpolated, which is least sure for the lowest branches, and can make a real mode imaginary. At ζ = 0 the longitudinal modes have their shift for that direction. On a superlattice under 10 Å across, a low mode with * can be off by half or more, as one was in our test of HfVGe. Here the interpolation may well make the lowest modes too soft.", "Wavevectors q are in the reciprocal axes of the conventional cell. After ≡ comes the shortest equivalent one.", "The vibrations are calculated without spin–orbit coupling, which can shift them with such heavy atoms.", "The remaining notes are on the crystal's structure and ground state.", "Without spin–orbit coupling, the gap in r²SCAN of a compound of Pb, Bi or Po can be far wider than the real one, as it is in PbTe and Bi₂Te₃.", "With spin–orbit coupling a gap in r²SCAN is usually too narrow, so it needn't be nearer the real one than the gap without."], "caution": "Some of these results are doubtful; see the notes after them.", "values": {"has_imaginary_modes": false, "highest_frequency_cm-1": 489, "optical_frequencies_at_gamma_cm-1": [38, 42, 48, 51, 58, 88, 89, 97, 106, 126, 138, 148, 155, 163, 177, 209, 210, 212, 238, 247, 263, 275, 305, 326, 331, 451, 466], "highest_longitudinal_frequency_at_gamma_cm-1": 489, "frequencies_at_zone_boundary_cm-1": {"q = (1, 0, 1/2) ≡ (0, 1, 1/2)": [26, 26, 34, 34, 49, 49, 64, 64, 67, 67, 118, 118, 129, 129, 130, 130, 186, 186, 210, 210, 240, 240, 255, 255, 300, 300, 328, 328, 466, 466], "q = (1, 0, 0) ≡ (0, 1, 0)": [31, 34, 37, 39, 45, 48, 57, 62, 65, 78, 117, 118, 123, 139, 142, 158, 194, 204, 204, 217, 233, 238, 263, 274, 281, 314, 326, 329, 459, 466], "q = (0, 0, 1/2)": [32, 32, 35, 35, 47, 47, 53, 53, 78, 78, 116, 116, 130, 130, 141, 141, 190, 190, 210, 210, 245, 245, 256, 256, 298, 298, 328, 328, 480, 480], "q = (1/2, 1/2, 0)": [41, 44, 57, 60, 61, 65, 74, 77, 98, 99, 116, 118, 144, 146, 154, 158, 192, 194, 216, 219, 222, 228, 236, 236, 268, 270, 369, 372, 414, 417], "q = (1/2, 1/2, 1/2)": [42, 42, 58, 58, 68, 68, 75, 75, 104, 104, 107, 107, 138, 138, 156, 156, 191, 191, 214, 214, 230, 230, 238, 238, 267, 267, 370, 370, 414, 414]}, "dispersion_cm-1": {"(ζ, 0, 0)": {"ζ = 0": [0, 0, 0, 38, 42, 48, 51, 58, 88, 89, 106, 126, 138, 148, 155, 163, 177, 205, 210, 212, 238, 245, 247, 263, 275, 305, 331, 397, 451, 466], "ζ = 1/2*": [43, 44, 57, 59, 64, 70, 71, 74, 97, 101, 113, 122, 135, 150, 156, 159, 192, 195, 216, 218, 221, 226, 231, 242, 268, 270, 369, 372, 414, 417], "ζ = 1": [31, 34, 37, 39, 45, 48, 57, 62, 65, 78, 117, 118, 123, 139, 142, 158, 194, 204, 204, 217, 233, 238, 263, 274, 281, 314, 326, 329, 459, 466]}, "(0, ζ, 0)": {"ζ = 0": [0, 0, 0, 38, 42, 51, 58, 58, 89, 90, 97, 106, 126, 148, 155, 158, 177, 209, 210, 212, 237, 238, 262, 275, 280, 314, 325, 331, 451, 476], "ζ = 1/2*": [19, 22, 33, 39, 45, 48, 51, 58, 83, 84, 105, 110, 126, 148, 149, 155, 185, 206, 208, 215, 235, 238, 263, 274, 281, 314, 326, 330, 454, 472], "ζ = 1": [31, 34, 37, 39, 45, 48, 57, 62, 65, 78, 117, 118, 123, 139, 142, 158, 194, 204, 204, 217, 233, 238, 263, 274, 281, 314, 326, 329, 459, 466]}, "(0, 0, ζ)": {"ζ = 0": [0, 0, 0, 38, 42, 48, 51, 58, 88, 97, 98, 106, 126, 138, 148, 155, 163, 209, 209, 212, 232, 247, 252, 263, 298, 305, 325, 331, 466, 489], "ζ = 1/4*": [20, 21, 29, 37, 43, 47, 51, 56, 84, 85, 108, 116, 119, 142, 142, 148, 171, 204, 209, 212, 236, 248, 255, 260, 298, 302, 326, 330, 470, 487], "ζ = 1/2": [32, 32, 35, 35, 47, 47, 53, 53, 78, 78, 116, 116, 130, 130, 141, 141, 190, 190, 210, 210, 245, 245, 256, 256, 298, 298, 328, 328, 480, 480]}}, "density_of_states": {"bin_width_cm-1": 25, "percent_of_modes": [1, 11, 11, 8, 9, 6, 7, 6, 9, 10, 4, 3, 1, 2, 4, 0, 2, 2, 2, 0]}, "mean_frequency_cm-1": 178, "mean_frequency_by_element_cm-1": {"Bi": 82, "O": 335, "S": 196}, "debye_temperature_of_the_mean_frequency_K": 342, "widest_gap_cm-1": 16, "branch_groups": [{"branches": 26, "range_cm-1": [0, 314], "kinetic_energy_percent": {"Bi": 46, "S": 45}}, {"branches": 2, "range_cm-1": [325, 397], "kinetic_energy_percent": {"O": 85, "S": 13}}, {"branches": 2, "range_cm-1": [413, 489], "kinetic_energy_percent": {"O": 94}}], "zero_point_energy_meV_per_atom": 33.2, "vibrational_free_energy_meV_per_atom": {"50 K": 32, "100 K": 27, "200 K": 5, "298 K": -27, "600 K": -168, "1000 K": -414}, "vibrational_entropy_J_per_K_mol_atoms": {"50 K": 6.0, "100 K": 14.2, "200 K": 27.0, "298 K": 35.8, "600 K": 52.5, "1000 K": 65.1}, "isochoric_heat_capacity_J_per_K_mol_atoms": {"50 K": 8.5, "100 K": 15.3, "200 K": 21.1, "298 K": 23.0, "600 K": 24.4, "1000 K": 24.8}, "isochoric_specific_heat_at_298_K_J_per_g_K": 0.231, "mean_on_site_force_constant_N_per_m": {"Bi": 117, "O": 115, "S": 79}, "rms_displacement_along_one_axis_at_298_K_Å": null, "rms_displacement_along_one_axis_at_0_K_Å": null, "rms_displacement_by_axis_at_298_K_Å": null}, "structure": {"cell": {"a": 3.924, "b": 15.401, "c": 7.515}, "sites": [["Bi", "4a", 0, 0.0577, 0], ["Bi", "4a", 0, 0.3298, 0.1389], ["O", "4a", 0, 0.1005, 0.7203], ["S", "4a", 0, 0.2989, 0.5002], ["S", "4a", 0, 0.4545, 0.8685]], "relaxed_in": "r²SCAN", "starting_structure": "a calculated one from the Alexandria database"}, "ground_state": {"method": "r²SCAN", "program": "dft", "energy_above_hull_meV_per_atom": 33, "magnetic_order": "none"}, "notes_on_the_results": {"notes": ["No mode is imaginary at the wavevectors that were calculated. Between them the interpolation dips to 7i cm⁻¹ in a few modes, which is probably its own error.", "The zone's boundary is listed only where a wave doubles the cell. The softest mode there has 85% of its kinetic energy on Bi and 13% on S. S moves furthest.", "The displacements are unsettled and may be far off, and the sums at 50 to 200 K are less sure than the rest, since they rest on the longest waves, which the interpolation makes too soft.", "The remaining notes are on the crystal's structure and ground state.", "The crystal lies 33 meV per atom above another structure of this formula, one from the Materials Project in space group P4/nmm."]}, "run_times": {"this_property": ["r²SCAN single point, 21 runs (10 atoms, 112 k-points): 23 to 36 s each on 4 vCPUs (AMD EPYC), summing to 11 min.", "r²SCAN single point, 60 runs (20 atoms, 56 k-points): 13 to 28 s each on 16 vCPUs (AMD EPYC), summing to 18 min.", "r²SCAN DFPT permittivity and Born charges with their ground state (10 atoms, 80 k-points, further k-points of its own for the field's response): 29 s on 16 vCPUs (AMD EPYC).", "phonopy, phonon spectrum and thermal properties from given force constants (10 atoms): 2 s on 4 vCPUs (AMD EPYC).", "phonopy, phonon density of states from given force constants (10 atoms): 2 s on 4 vCPUs (AMD EPYC).", "phonopy, phonon dispersion from given force constants (10 atoms): 2 s on 4 vCPUs (AMD EPYC).", "Together these used 5.8 vCPU-hours."]}}